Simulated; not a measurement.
{"series": "Core levels of the products of the adsorption of ethyl compounds, EtX, on bare Ti(0001)", "what_changes": "the head group X", "about": "These values are gathered from the members' own records, and the series may have further members that aren't given here. A pair of members is compared in the methods that have both. The methods disagree on it if two put it in opposite orders, each by more than any stated margin, and it's otherwise too close to tell if one is within that margin. Signs are counted likewise. A percentage is null where the mean size is within the margin. Agreement between methods doesn't show that they're right.", "quantities": [{"quantity": "shift of the named atom's line from the free molecule's, in eV", "methods_and_checks": ["Plane-wave PAW DFT in VASP 6.6.1, as the difference of total energies with and without a core hole, corrected on a surface for the hole's periodic images. Each functional takes the same structure, which r²SCAN+rVV10 in our DFT code relaxed, mostly from a learned potential's proposal. Each element's binding energies are tied to one measured line, so the functionals' agreement on their size shows little, and it's their changes between members that test them. The runs have a frozen core, and on our test molecules r²SCAN's 2p shifts of Al, Si, P and S were on average 6 to 7% larger than all-electron PySCF's, by up to 0.6 eV, and some metals' were off by as large a share or more. A small shift whose initial- and final-state parts nearly cancel can be off by a larger one. A member with unlike atoms of an element gives the sort that its note names. Unless the quantity names an element, that atom can be of another element from one member to the next, as the one that binds comes first. Outside metals each face has its own zero, its vacuum level, so a change of binding energy between faces includes that of their potentials, and spectra wouldn't show it as it stands. Members can differ in their site and coverage, and their own records have the known errors."], "members": [{"member": "EtOH", "note": "1s of O in C2H5O, bonded to C, and to 3 Ti of the surface; counted from free EtOH's O bonded to H and C; its sort is unchecked against measurements", "r²SCAN": -1.87, "RPBE": -2.13, "PBEsol": -1.87}, {"member": "EtSH", "note": "2p3/2 of S in C2H5S, bonded to C, and to 4 Ti of the surface; counted from free EtSH's S bonded to H and C; its sort is unchecked against measurements", "r²SCAN": -1.92, "RPBE": -2.12, "PBEsol": -1.92}], "agreement": {"margin": 0.1, "all methods": {"on_each_member's_sign": {"agree": 2, "disagree": 0}, "on_each_pair's_order": {"agree": 0, "disagree": 0, "too_close_to_tell": 1}}, "RPBE against r²SCAN": {"on_each_member's_sign": {"agree": 2, "disagree": 0}, "on_each_pair's_order": {"agree": 0, "disagree": 0, "too_close_to_tell": 1}, "mean_difference": -0.23, "mean_absolute_difference_as_percent_of_the_mean_size": 12.1, "mean_absolute_difference_in_changes_between_members_as_percent_of_their_mean_size": null}, "PBEsol against r²SCAN": {"on_each_member's_sign": {"agree": 2, "disagree": 0}, "on_each_pair's_order": {"agree": 0, "disagree": 0, "too_close_to_tell": 1}, "mean_difference": 0.0, "mean_absolute_difference_as_percent_of_the_mean_size": 0.0, "mean_absolute_difference_in_changes_between_members_as_percent_of_their_mean_size": null}}}, {"quantity": "C 1s binding energy from the Fermi level, in eV", "methods_and_checks": ["Plane-wave PAW DFT in VASP 6.6.1, as the difference of total energies with and without a core hole, corrected on a surface for the hole's periodic images. Each functional takes the same structure, which r²SCAN+rVV10 in our DFT code relaxed, mostly from a learned potential's proposal. Each element's binding energies are tied to one measured line, so the functionals' agreement on their size shows little, and it's their changes between members that test them. The runs have a frozen core, and on our test molecules r²SCAN's 2p shifts of Al, Si, P and S were on average 6 to 7% larger than all-electron PySCF's, by up to 0.6 eV, and some metals' were off by as large a share or more. A small shift whose initial- and final-state parts nearly cancel can be off by a larger one. A member with unlike atoms of an element gives the sort that its note names. Unless the quantity names an element, that atom can be of another element from one member to the next, as the one that binds comes first. Outside metals each face has its own zero, its vacuum level, so a change of binding energy between faces includes that of their potentials, and spectra wouldn't show it as it stands. Members can differ in their site and coverage, and their own records have the known errors."], "members": [{"member": "EtOH", "note": "1s of C in C2H5O, bonded to 2 H, O and C; its sort is unchecked against measurements", "r²SCAN": 286.66, "RPBE": 286.59, "PBEsol": 286.58}, {"member": "EtSH", "note": "1s of C in C2H5S, bonded to 2 H, C and S; its sort is unchecked against measurements", "r²SCAN": 285.03, "RPBE": 285.04, "PBEsol": 285.09}], "agreement": {"margin": 0.1, "all methods": {"on_each_member's_sign": {"agree": 2, "disagree": 0}, "on_each_pair's_order": {"agree": 1, "disagree": 0}}, "RPBE against r²SCAN": {"on_each_member's_sign": {"agree": 2, "disagree": 0}, "on_each_pair's_order": {"agree": 1, "disagree": 0}, "mean_difference": -0.03, "mean_absolute_difference_as_percent_of_the_mean_size": 0.0, "mean_absolute_difference_in_changes_between_members_as_percent_of_their_mean_size": 4.9}, "PBEsol against r²SCAN": {"on_each_member's_sign": {"agree": 2, "disagree": 0}, "on_each_pair's_order": {"agree": 1, "disagree": 0}, "mean_difference": -0.01, "mean_absolute_difference_as_percent_of_the_mean_size": 0.0, "mean_absolute_difference_in_changes_between_members_as_percent_of_their_mean_size": 8.6}}}, {"quantity": "shift from the substrate's own line, of a surface atom that the species has changed, in eV", "methods_and_checks": ["Plane-wave PAW DFT in VASP 6.6.1, as the difference of total energies with and without a core hole, corrected on a surface for the hole's periodic images. Each functional takes the same structure, which r²SCAN+rVV10 in our DFT code relaxed, mostly from a learned potential's proposal. Each element's binding energies are tied to one measured line, so the functionals' agreement on their size shows little, and it's their changes between members that test them. The runs have a frozen core, and on our test molecules r²SCAN's 2p shifts of Al, Si, P and S were on average 6 to 7% larger than all-electron PySCF's, by up to 0.6 eV, and some metals' were off by as large a share or more. A small shift whose initial- and final-state parts nearly cancel can be off by a larger one. A member with unlike atoms of an element gives the sort that its note names. Unless the quantity names an element, that atom can be of another element from one member to the next, as the one that binds comes first. Outside metals each face has its own zero, its vacuum level, so a change of binding energy between faces includes that of their potentials, and spectra wouldn't show it as it stands. Members can differ in their site and coverage, and their own records have the known errors."], "members": [{"member": "EtOH", "note": "2p3/2 of surface Ti bonded to 9 Ti, and to O of the species; its sort is unchecked against measurements", "r²SCAN": 0.06, "RPBE": 0.07, "PBEsol": 0.08}, {"member": "EtSH", "note": "2p3/2 of surface Ti bonded to H and 9 Ti, and to S of the species; its sort is unchecked against measurements", "r²SCAN": -0.17, "RPBE": -0.14, "PBEsol": -0.15}], "agreement": {"margin": 0.1, "all methods": {"on_each_member's_sign": {"agree": 1, "disagree": 0, "too_close_to_tell": 1}, "on_each_pair's_order": {"agree": 1, "disagree": 0}}, "RPBE against r²SCAN": {"on_each_member's_sign": {"agree": 1, "disagree": 0, "too_close_to_tell": 1}, "on_each_pair's_order": {"agree": 1, "disagree": 0}, "mean_difference": 0.02, "mean_absolute_difference_as_percent_of_the_mean_size": 17.4, "mean_absolute_difference_in_changes_between_members_as_percent_of_their_mean_size": 8.7}, "PBEsol against r²SCAN": {"on_each_member's_sign": {"agree": 1, "disagree": 0, "too_close_to_tell": 1}, "on_each_pair's_order": {"agree": 1, "disagree": 0}, "mean_difference": 0.02, "mean_absolute_difference_as_percent_of_the_mean_size": 17.4, "mean_absolute_difference_in_changes_between_members_as_percent_of_their_mean_size": 0.0}}}]}